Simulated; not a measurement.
{"formula": "Na6MnCl8", "space_group": "Fm-3m", "property": "electric field gradients and quadrupole couplings", "method": {"name": "r²SCAN+U (U = 1.7 eV on Mn)", "program": "dft", "known_error": "In our tests on 74 crystals, none a known magnet or with a U, 83 quadrupole couplings lay typically 10% from the measured ones, but small ones can be far off, and in four salts with nearly degenerate d orbitals Fe's Mössbauer splittings were mostly 1.6 to 3 times too large."}, "notes": ["The gradients are for atoms at rest. Vzz is the tensor's principal value of largest size. A coupling is the size of eQVzz/h, for the isotope's tabulated quadrupole moment Q (Stone, IAEA, INDC(NDS)-0833, 2021). A site's number counts its element's sites in the structure's order.", "The gradients are those of the magnetic state, whose order, uneven filling of the orbitals or slight distortion can give a site a gradient or an asymmetry that the structure's symmetry forbids. Where it makes a site's atoms differ, the largest is given. An NQR line leaves out the hyperfine field of that order, which would split it.", "The remaining notes are on the crystal's structure and ground state.", "In our tests on five chlorides and bromides, the gap in r²SCAN with a U was up to 1.5 eV too narrow.", "r²SCAN+U can choose the wrong magnetic order, or give one to a crystal that really has none."], "caution": "The crystal's structure or ground state is in some doubt; see the notes after the results.", "structure": {"cell": {"a": 11.17}, "sites": [["Na", "24d", 0, 0.25, 0.25], ["Mn", "4a", 0, 0, 0], ["Cl", "8c", 0.25, 0.25, 0.25], ["Cl", "24e", 0.2299, 0, 0]], "relaxed_in": "r²SCAN+U (U = 1.7 eV on Mn)", "starting_structure": "a measured one from the Crystallography Open Database"}, "values": {"sites": {"Na": {"Vzz_1e21_V_per_m2": 0.23, "asymmetry": 0.55, "isotope": "23Na", "quadrupole_coupling_size_MHz": 0.568, "highest_NQR_line_MHz": 0.298}, "Mn": {"Vzz_1e21_V_per_m2": 0.0}, "Cl1": {"Vzz_1e21_V_per_m2": 0.0}, "Cl2": {"Vzz_1e21_V_per_m2": 3.03, "asymmetry": 0.0, "Vzz_axis": "along ⟨100⟩ (towards a neighbouring Mn)", "isotope": "35Cl", "quadrupole_coupling_size_MHz": 5.98, "highest_NQR_line_MHz": 2.99}}}, "ground_state": {"method": "r²SCAN+U", "program": "dft", "energy_above_hull_meV_per_atom": 0, "magnetic_order": "antiferromagnetic", "kind_of_order_is_decided_in_this_method": false}, "notes_on_the_results": {"notes": ["By Löwdin's projections, Cl2's p orbital along the axis of Vzz holds 1.88 electrons, and the two across it 1.93 each on average. These counts move charge from anions to cations, so they compare only between sites with like neighbours, and to about 0.03 electron. In our tests an imbalance of under 0.2 electron followed the gradient poorly.", "The remaining notes are on the crystal's structure and ground state.", "The magnetic order is undecided, since the lowest states are too close to rank with confidence. The spins lie 7.9 Å or more apart and hardly couple, so they would be paramagnetic at all but the lowest temperatures.", "The gap depends on the order: in r²SCAN+U and on the same k-points, another state, with a net moment of 5.0 μB per formula unit, has a gap that is 0.13 eV narrower."]}, "run_times": {"this_property": ["r²SCAN+U single point with electric field gradients (30 atoms, 64 k-points, spin-polarised): 20 s on 16 vCPUs (AMD EPYC).", "r²SCAN+U single point (30 atoms, 64 k-points, spin-polarised): 25 s on 16 vCPUs (AMD EPYC).", "Together these used 12 vCPU-minutes."]}}